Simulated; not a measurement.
{"formula": "SnS", "space_group": "Fm-3m", "property": "Raman spectrum", "method": {"name": "harmonic modes at Γ, from force constants by perturbation theory in r²SCAN", "program": "The DFT code, with our own scripts for the modes and their symmetries", "known_error": "In our tests on 8 metals, half of 23 measured Raman lines were met within 2.1%, but three were 13 to 15% off; none of those crystals had an imaginary mode at Γ."}, "notes": ["The values leave out spin–orbit coupling.", "The remaining notes are on the crystal's structure and ground state.", "The ground state's two gaps alone don't show whether spin–orbit coupling has inverted the bands."], "caution": "Some of these results are doubtful; see the notes after them.", "structure": {"cell": {"a": 5.811}, "sites": [["Sn", "4a", 0, 0, 0], ["S", "4b", 0.5, 0.5, 0.5]], "relaxed_in": "r²SCAN", "starting_structure": "a calculated one from the Materials Project"}, "values": {"lines_allowed_by_symmetry": 0, "strongest_line_cm-1": null, "strongest_line_percent_of_area": null, "strongest_line_efficiency_1e-9_per_cm_per_sr": null, "total_efficiency_1e-9_per_cm_per_sr": null, "lines": [], "optical_modes_by_where_symmetry_allows_them": {"infrared": "T1u"}}, "ground_state": {"method": "r²SCAN", "program": "dft", "energy_above_hull_meV_per_atom": 96, "magnetic_order": "none"}, "notes_on_the_results": {"notes": ["There is no first-order Raman line. Weaker scattering by pairs of phonons isn't calculated.", "No strongest line or area counts as a value, since the structure is unstable as calculated.", "Unless it comes from the k-points, an imaginary frequency means that in r²SCAN the crystal would distort along that vibration. Moving the atoms along the vibration at 77i cm⁻¹ would lower the space group to I4mm, R3m or Imm2, or further, depending on how its components are combined.", "An imaginary mode, T1u at 77i cm⁻¹, isn't Raman-active, and so isn't among the lines.", "Its harmonic spectrum, by frozen waves, leaves it unsettled whether any mode is imaginary. The lowest came out at 109i cm⁻¹ at X. This metal's bands cross so steeply that the k-mesh of its ground state shows a gap. In our test on such a metal, KMo₃Se₃, a strongly imaginary mode vanished with three times the k-points along its chains. So no frequency here counts as a value.", "The remaining notes are on the crystal's structure and ground state.", "The crystal lies 96 meV per atom above another structure of this formula, a measured one (COD 8104281) in space group Pnma.", "The ground state's bands, in r²SCAN, touch or overlap only slightly, and that functional can close a real gap."]}, "run_times": {"this_property": ["r²SCAN DFPT Γ-point phonons with their ground state (2 atoms, 16×16×16 k-mesh): 24 s on 16 vCPUs (Intel Xeon)."]}}